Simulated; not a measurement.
{"formula": "VO(H2PO4)2", "space_group": "P4/ncc", "property": "refractive index and optical absorption", "method": {"name": "r²SCAN+U by independent particles, moved to HSE06's gap, without excitons, local fields, phonons or spin–orbit coupling", "program": "dft", "known_error": "We have no test on magnets, and in our tests on 54 other crystals with direct gaps over 1.2 eV, it missed the refractive index measured below the gap by 3% on average."}, "notes": ["In a magnet one shift for all transitions is crude, and those within an ion's own shell, which colour many such crystals, are missing.", "The onsets share the error of HSE06's gap. In our tests on seven magnetic oxides of Ti or V, HSE06's gap was 0.9 to 2.2 eV wider than the measured one.", "The remaining notes are on the crystal's structure and ground state.", "r²SCAN+U can choose the wrong magnetic order, or give one to a crystal that really has none.", "A U can give moments to a compound with one d electron that really has none, as it does the metal SrVO₃, and VO₂, whose ions really pair."], "caution": "Some of these results are doubtful; see the notes after them.", "values": {"refractive_index_at_long_wavelengths": 1.67, "electronic_permittivity": 2.77, "refractive_index_at_589_nm": 1.68, "refractive_index_at_589_nm_by_polarisation": {"across c": 1.64, "along c": 1.76}, "birefringence_at_long_wavelengths": 0.108, "birefringence_at_589_nm": 0.119, "abbe_number": 51, "onset_of_direct_absorption_at_1_per_μm_eV": 6.17, "onset_above_band_gap_eV": 2.04, "onset_of_direct_absorption_at_10_per_μm_eV": 6.26, "direct_absorption_at_589_nm_per_μm": 0, "efficiency_of_an_ideal_solar_cell_0.5_μm_thick_by_direct_absorption_percent": 0.0}, "structure": {"origin_choice": 2, "cell": {"a": 8.98, "c": 7.837}, "sites": [["V", "4c", 0.25, 0.25, 0.1984], ["H", "16g", 0.0779, 0.7125, 0.0554], ["P", "8f", 0.5402, 0.4598, 0.25], ["O", "4c", 0.25, 0.25, 0.4931], ["O", "16g", 0.0732, 0.1238, 0.7423], ["O", "16g", 0.1141, 0.6138, 0.0874]], "relaxed_in": "r²SCAN+U (U = 1 eV on V)", "starting_structure": "a measured one from the Crystallography Open Database"}, "ground_state": {"method": "r²SCAN+U", "program": "dft", "energy_above_hull_meV_per_atom": 0, "magnetic_order": "antiferromagnetic", "kind_of_order_is_decided_in_this_method": false}, "notes_on_the_results": {"notes": ["Every transition is moved up by 1.68 eV, which makes the least direct gap 4.14 eV, as in HSE06. That is also its band gap, to within 0.02 eV.", "The transition across r²SCAN+U's least direct gap, at X, is forbidden or nearly so: its Kane energy 2|p|²/m is under 0.01 eV. The first transition at that point whose mean Kane energy is 1 eV or more lies 2.33 eV higher.", "Direct absorption that is under 1 per μm, but can still matter in a thick piece, begins at the least direct gap of 4.14 eV.", "Some polarisation reaches 1 per μm at 5.61 eV, but from 5.63 to 6.16 eV none does, and only at 6.19 eV do they all. By axis, it is first reached at 5.61 eV across c and 6.19 eV along c. In between, the strongest absorption falls back to 0.05 per μm, at 5.74 eV.", "Up to 11 eV, the mean ε₂, smoothed by 0.1 eV, has peaks of 2.5 at 6.4 eV, 2.5 at 7.3 eV and 2.6 at 8.3 eV.", "A weaker band lies below the main absorption, and the onset at 1 per μm may be either's.", "The remaining notes are on the crystal's structure and ground state.", "The magnetic order is undecided, since the lowest states are too close to rank with confidence."]}, "run_times": {"this_property": ["HSE06 single point with band energies (64 atoms, 3×3×3 k-mesh, bands at 6 k-points, spin-polarised): 2.2 min on 32 vCPUs (AMD EPYC).", "r²SCAN+U single point with independent-particle optics (64 atoms, 72 k-points, 36-point k-mesh for the optics, 336 bands, k·p interpolation between the k-points, spin-polarised): 2.2 min on 16 vCPUs (AMD EPYC).", "r²SCAN+U single point with independent-particle optics (64 atoms, 72 k-points, 1 k-point for the optics, 103 empty bands, spin-polarised): 3.0 min on 16 vCPUs (Intel Xeon).", "Together these used 2.6 vCPU-hours."]}}